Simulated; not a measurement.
{"formula": "Ba2LuS3Br", "space_group": "P4/nmm", "property": "relaxed structure and formation energy", "method": {"name": "r²SCAN+rVV10", "program": "dft"}, "notes": ["A learned potential took the relaxation's first steps, and DFT finished it. No distortion of lower symmetry was looked for, except any that an order of spins or orbitals brings, so the crystal may be unstable against one.", "The hull is built from a list of measured and predicted phases of these elements, in the same method. Most of those were relaxed by a learned potential and then loosely by DFT, which in a few left the potential's cell as it was.", "A label such as Ba1 counts that element's sites, in the structure's order.", "Our list of phases has no other structure of this formula, so none was compared.", "The gap in r²SCAN+rVV10 is typically 20 to 30% too narrow, by our tests."], "values": {"formation_energy_eV_per_atom": -2.441, "energy_above_hull_meV_per_atom": 35, "cohesive_energy_eV_per_atom": 5.26, "band_gap_eV": 2.76, "gap_is_direct": false, "least_direct_gap_eV": 2.94, "density_g_per_cm3": 4.97, "volume_Å3_per_atom": 29.85, "magnetic_order": "none", "dimensions_of_bonding": 3, "is_polar": false, "nearest_neighbours_Å": {"Lu–S": 2.5, "Ba–S": 3.05, "Lu–Br": 3.28}, "neighbours": {"Ba1": "9 S (1 at 3.05, 4 at 3.48 and 4 at 3.61 Å)", "Ba2": "4 S at 3.16 Å and 5 Br (1 at 3.28 and 4 at 3.69 Å)", "Lu": "5 S (1 at 2.50 and 4 at 2.56 Å) and 1 Br at 3.28 Å [LuS₅Br octahedron, uneven bonds, angles 81 to 99°]", "S1": "1 Lu at 2.50 Å and 5 Ba (1 at 3.05 and 4 at 3.61 Å)", "S2": "2 Lu at 2.56 Å (161° apart) and 4 Ba (2 at 3.16 and 2 at 3.48 Å)", "Br": "1 Lu at 3.28 Å and 5 Ba (1 at 3.28 and 4 at 3.69 Å)"}, "lowest_mixture_of_other_formulas": [{"formula": "BaLu2S4", "space_group": "Pnma", "share_of_atoms": 0.5, "formation_energy_eV_per_atom": -2.457, "structure_is_from": "the Materials Project"}, {"formula": "BaS", "space_group": "Fm-3m", "share_of_atoms": 0.286, "formation_energy_eV_per_atom": -2.448, "structure_is_from": "the Materials Project"}, {"formula": "BaBr2", "space_group": "Pnma", "share_of_atoms": 0.214, "formation_energy_eV_per_atom": -2.556, "structure_is_from": "the Materials Project"}], "energy_above_that_mixture_meV_per_atom": 35}, "structure": {"origin_choice": 2, "cell": {"a": 5.045, "c": 16.414}, "sites": [["Ba", "2c", 0.25, 0.25, 0.109], ["Ba", "2c", 0.25, 0.25, 0.371], ["Lu", "2c", 0.25, 0.25, 0.7707], ["S", "2c", 0.25, 0.25, 0.9232], ["S", "4f", 0.75, 0.25, 0.255], ["Br", "2c", 0.25, 0.25, 0.571]], "relaxed_in": "r²SCAN+rVV10", "before_relaxation": {"source": "a calculated one, made by putting other elements into a structure from the Materials Project or the Crystallography Open Database and relaxing it with the learned potential PET-OMat", "space_group": "P4/nmm", "origin_choice": 2, "cell": {"a": 5.1, "c": 16.608}, "sites": [["Ba", "2c", 0.25, 0.25, 0.1083], ["Ba", "2c", 0.25, 0.25, 0.3691], ["Lu", "2c", 0.25, 0.25, 0.7715], ["S", "2c", 0.25, 0.25, 0.923], ["S", "4f", 0.75, 0.25, 0.2536], ["Br", "2c", 0.25, 0.25, 0.5704]]}}, "notes_on_the_results": {"notes": ["Through its 9 S, Ba1 shares faces with 5 Ba and 4 Lu, edges with 4 Ba, and corners with 8 Ba and 1 Lu. Through its 4 S and 5 Br, Ba2 shares faces with 5 Ba and 4 Lu, edges with 4 Ba, and corners with 8 Ba and 1 Lu. Through its 5 S and 1 Br, Lu shares faces with 8 Ba, and corners with 2 Ba and 4 Lu (Lu–S–Lu 161°).", "The formation energy is relative to bcc Ba, hcp Lu (ferromagnetic in r²SCAN+rVV10, unlike the real metal; the moments lower that metal by about 25 meV per Lu atom), orthorhombic S₈ and solid Br₂.", "No moments survive from a start with parallel spins.", "The band gap is indirect, from A to Γ. The least direct gap lies at Γ."], "on_the_method": {"known_error": "On compounds with a large volume per atom in our tests, it missed measured formation enthalpies by 0.06 eV per atom and volumes by 1.7% on average. Its competing phases and elements may have used any of our builds. Put on one zero, their energies agreed within 0.13 meV per atom in nine of ten, but about one magnetic run in fifty ended in another state."}}, "run_times": {"relaxation_and_ground_state": ["The learned potential PET-MAD, first guess at the structure, which DFT may not use (14 atoms): 12 s on 4 vCPUs (AMD EPYC).", "r²SCAN+rVV10 single point, 2 runs (14 atoms): 34 s (32 k-points, spin-polarised) and 36 s (128 k-points) on 4 vCPUs (Intel Xeon).", "r²SCAN+rVV10 relaxation (14 atoms, 32 k-points, 6 steps): 22 s on 16 vCPUs (Intel Xeon).", "r²SCAN+rVV10 single point with band energies (14 atoms, 32 k-points, bands at 24 k-points): 8 s on 16 vCPUs (AMD EPYC).", "r²SCAN+rVV10 single point with band energies (14 atoms, 32 k-points, bands at 6 k-points): 23 s on 4 vCPUs (Intel Xeon).", "Together these used 15 vCPU-minutes."]}}